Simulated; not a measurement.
{"formula": "Cu6MgO8", "space_group": "Fm-3m", "property": "magnetic ordering temperature, exchange couplings and magnons", "method": {"name": "r²SCAN linear response, with a classical Monte Carlo", "program": "The DFT code and UppASD 6.0.2"}, "notes": ["These values belong to the calculated collinear order, which may well not be the real one, and another order would have others.", "The spins are turned slightly, with all the electrons free to relax, and the energy is mapped on E = −Σ J e·e over pairs of unit vectors, so a positive J favours parallel spins.", "The model leaves out anisotropy, which can hold a collinear order against a small gain.", "The Curie–Weiss temperature is much rougher than an ordering temperature, and can have the wrong sign where couplings compete.", "A coupling's neighbours are the number of such pairs that an atom of its first site has, on average.", "The remaining notes are on the crystal's structure and ground state.", "Without a U, r²SCAN can turn an insulating oxide or halide with moments into a metal.", "r²SCAN can give a metal moments that are too large, or that the real one lacks, and can choose the wrong order."], "caution": "Some of these results are doubtful; see the notes after them.", "values": {"curie_temperature_K": null, "mean_field_temperature_K": null, "curie_weiss_temperature_K": 32, "model_keeps_the_order": false, "magnon_bandwidth_meV": null, "mean_spins_with_what_they_induce_μB": {"Cu": 0.55}, "chief_couplings": [{"pair": "Cu–Cu", "distance_Å": 3.18, "neighbours": 4, "spins": "parallel", "J_meV": 5.83}, {"pair": "Cu–Cu", "distance_Å": 3.18, "neighbours": 1.33, "spins": "parallel", "J_meV": 3.54}, {"pair": "Cu–Cu", "distance_Å": 3.18, "neighbours": 2.67, "spins": "opposed", "J_meV": -0.86}, {"pair": "Cu–Cu", "distance_Å": 4.5, "neighbours": 6, "spins": "33% opposed", "J_meV": {"from": -0.17, "to": 1.26}}, {"pair": "Cu–Cu", "distance_Å": 5.51, "neighbours": 16, "spins": "33% opposed", "J_meV": {"from": -3.19, "to": 0.42}}, {"pair": "Cu–Cu", "distance_Å": 6.36, "neighbours": 12, "spins": "parallel", "J_meV": {"from": -5.86, "to": 3.66}}, {"pair": "Cu–Cu", "distance_Å": 7.11, "neighbours": 16, "spins": "33% opposed", "J_meV": {"from": -0.87, "to": -0.21}}, {"pair": "Cu–Cu", "distance_Å": 8.42, "neighbours": 32, "spins": "33% opposed", "J_meV": {"from": -0.22, "to": 0.3}}, {"pair": "Cu–Cu", "distance_Å": 9.0, "neighbours": 6, "spins": "parallel", "J_meV": {"from": -1.51, "to": 0.21}}]}, "structure": {"cell": {"a": 9}, "sites": [["Cu", "24d", 0, 0.25, 0.25], ["Mg", "4a", 0, 0, 0], ["O", "32f", 0.1411, 0.1411, 0.1411]], "relaxed_in": "r²SCAN", "starting_structure": "a calculated one, made by putting other elements into a structure from the Materials Project or the Crystallography Open Database and relaxing it with the learned potential PET-OMat"}, "ground_state": {"method": "r²SCAN", "program": "dft", "energy_above_hull_meV_per_atom": 16, "magnetic_order": "ferrimagnetic", "kind_of_order_is_decided_in_this_method": false}, "notes_on_the_results": {"notes": ["An oxide or a halide without a gap is often a false metal, whose couplings can be far from the real crystal's.", "In this calculation it is a metal. The moment on O (0.13 μB) counts as induced, and not as a spin. Induced moments are by Hirshfeld's partitioning.", "All of one atom's couplings add up to: Cu +31.1 meV. In such a sum each counts as positive where it favours this order. The model fades them out between 12 and 24 Å, and each sum is of the faded ones, though the chief couplings are given whole. Pairs that the crystal's symmetry relates have different couplings in this order, which no Heisenberg model on a rigid lattice would give. One cause may be that the order strains the cell, so that the pairs' lengths differ from those listed by up to 0.05 Å. The couplings are therefore averaged, and then add up to: Cu +3.41 meV. In the model, parallel spins lie 2.5 meV per spin below this order, with the structure held.", "Cooled in UppASD, the model ends in a spiral or canted state, 10 meV per spin below this order. That gain is 85.7% of the cooled state's energy. In that state the Cu–Cu pairs at 3.18 Å that are opposed in this order have a mean cosine of +0.48, and the Cu–Cu pairs at 5.51 Å that are parallel in this order have a mean cosine of 0.00. That is for the averaged couplings. With those that were calculated, a small turn lowers this order's energy markedly, so a canted state or another order may lie lower.", "In a classical Monte Carlo (UppASD) the cooled state orders at 60 K, against 96 K in mean field. Since that state isn't the collinear order that was calculated, neither of its temperatures is given as a value. Couplings from small turns may not hold so far from the calculated order, so they suggest only that turning some spins would lower it. Moments this small change their size as they turn, which the model leaves out, so the temperatures may be wrong by a factor of two or more. In a ferrimagnet the Curie–Weiss temperature describes only the susceptibility far above the transition, and says little about the transition itself.", "The response is on a k-mesh of 512 points, with a smearing of 0.1 eV.", "A metal's distant couplings converge slowly. In our test on 142 metals of up to 16 atoms, by the force theorem, a k-mesh 1.5 times as fine, with the couplings faded out by 36 Å, changed the mean-field temperature by a median 1%. It changed those stiffnesses and magnon speeds that we would give as values by a median 3%, and one in ten by over 14%, and it reversed the order's stability against small turns in 9 of the metals.", "The remaining notes are on the crystal's structure and ground state.", "The magnetic order is undecided, since the lowest states are too close to rank with confidence.", "In its magnetic order, a distortion strains the crystal by up to 0.7% and shifts atoms by up to 0.03 Å, which is averaged out in the structure that is given."]}, "run_times": {"this_property": ["r²SCAN single point (15 atoms, 72 k-points, spin-polarised, light settings): 11 s on 4 vCPUs (AMD EPYC).", "r²SCAN single point with exchange couplings (15 atoms, 8×8×8 k-mesh, spin-polarised): 11 min on 16 vCPUs (Intel Xeon).", "UppASD, classical Heisenberg Monte Carlo temperature scan with the model's ground state (6 spins and 5,694 couplings per cell, supercells of some thousands of spins): 6.8 min on 4 vCPUs (AMD EPYC).", "Together these used 3.4 vCPU-hours."]}}